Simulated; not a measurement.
{"formula": "Sc4CoPdCu2", "space_group": "R-3m", "property": "Bader charges", "method": {"name": "r²SCAN, with Bader's analysis of the density", "program": "our DFT code", "known_error": "In our tests on over 100 crystals, our DFT code's and VASP's mean charges of an element differed by 0.01 e in the median, and by about 0.3 e at most, in perchlorates, where our DFT code's match a calculation with all the electrons."}, "notes": ["Sites are numbered by element in the order of the structure's list, and are given only where an element's atoms differ by 0.05 e or more.", "A Bader charge is not an oxidation state: in a salt it's usually smaller, and in an alloy it also counts how the atoms share the space.", "Our own script averages the atoms' charges, and gives any maximum of the density on a bond between two like atoms of a non-metal or metalloid to those atoms.", "Electrons between the atoms, as in an electride, count as an atom's unless the density has a maximum there.", "The remaining notes are on the crystal's structure and ground state.", "r²SCAN puts the magnetic metals Cr, Fe and Co too low in energy beside many of their compounds, so one that has been made can seem unstable, most of all where that element is among its competing phases.", "r²SCAN can give a metal moments that are too large, or that the real one lacks, and can choose the wrong order."], "values": {"mean_charges_e": {"Sc": 1.5, "Co": -1.56, "Pd": -1.81, "Cu": -1.31}, "charges_of_unlike_sites_e": {"Sc1": 1.52, "Sc2": 1.47}, "mean_basin_volumes_Å3": {"Sc": 11.2, "Co": 22.2, "Pd": 26.2, "Cu": 20.9}}, "structure": {"cell": {"a": 4.57, "c": 22.407}, "sites": [["Sc", "6c", 0, 0, 0.122], ["Sc", "6c", 0, 0, 0.3724], ["Co", "3a", 0, 0, 0], ["Pd", "3b", 0, 0, 0.5], ["Cu", "6c", 0, 0, 0.2521]], "relaxed_in": "r²SCAN", "starting_structure": "a calculated one from the Alexandria database"}, "ground_state": {"method": "r²SCAN", "program": "our DFT code", "energy_above_hull_meV_per_atom": 27, "magnetic_order": "antiferromagnetic"}, "run_times": {"this_property": ["Our DFT code, r²SCAN single point with Bader charges (16 atoms, 432 k-points, spin-polarised): 38 s on 16 vCPUs (AMD EPYC)."]}}